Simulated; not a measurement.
{"material": "amorphous Si₆₈Mg₃₂ oxynitride with 40% N", "nominal_atomic_percent": {"Mg": 13.33, "N": 23.33, "O": 35.0, "Si": 28.33}, "how_its_cells_were_made": "The learned potential PET-MAD-S 1.6 cooled 6 melts of about 101 atoms (starting temperature 3700 to 4200 K) at 82 to 92 K/ps, with its pressure corrected to DFT's, to 45% of their starting temperature, and then to 300 K in a few ps. VASP, in r²SCAN+rVV10 without spin, then relaxed each glass's atoms and volume at 0 K. Springs kept the hot anions from pairing. So fast a quench leaves more disorder than a real glass has, and the composition may really crystallise or unmix.", "cell": "Number 3 of 6. One cell's values scatter about the glass's.", "atoms_in_the_cell": {"Mg": 14, "N": 24, "O": 36, "Si": 29}, "structure": {"method": "A learned potential's quench, last relaxed in r²SCAN+rVV10 by our DFT code.", "cubic_cell_side_angstrom": 10.794, "positions_angstrom": {"Mg": [[7.92, 10.18, 5.36], [10.16, 4.44, 10.77], [7.36, 4.08, 9.75], [2.94, 1.95, 5.03], [3.78, 8.12, 8.82], [0.5, 10.01, 8.13], [8.61, 3.06, 5.7], [2.51, 9.19, 5.36], [2.71, 10.74, 0.04], [8.98, 1.15, 7.35], [10.54, 8.58, 4.79], [10.36, 6.93, 1.97], [7.64, 0.7, 10.43], [4.82, 6.64, 5.38]], "N": [[1.69, 8.63, 3.47], [0.66, 9.77, 6.21], [9.37, 5.8, 6.64], [3.83, 3.8, 2.12], [1.58, 0.41, 1.76], [7.28, 5.61, 0.37], [9.62, 4.13, 4.43], [7.74, 0.19, 3.29], [1.12, 3.42, 2.6], [0.55, 2.49, 10.76], [1.09, 1.8, 5.76], [9.28, 1.07, 5.33], [0.08, 6.59, 4.15], [1.02, 4.69, 6.2], [5.17, 3.45, 8.44], [3.17, 3.99, 4.73], [5.38, 3.57, 0.25], [3.98, 5.58, 6.94], [10.63, 8.87, 1.42], [10.63, 10.51, 3.76], [9.9, 1.97, 2.45], [6.87, 6.55, 5.36], [2.57, 4.51, 10.32], [3.29, 1.81, 10.11]], "O": [[7.43, 2.35, 7.16], [6.79, 5.19, 7.58], [6.12, 8.0, 0.41], [0.44, 6.01, 0.42], [5.94, 9.92, 5.44], [4.5, 6.07, 0.84], [4.33, 9.59, 10.17], [6.67, 4.28, 2.64], [9.6, 0.2, 0.06], [0.59, 5.33, 8.76], [6.04, 1.43, 9.39], [5.79, 1.87, 2.42], [4.2, 8.28, 4.59], [6.46, 8.25, 3.33], [3.52, 0.13, 5.28], [8.64, 8.45, 4.76], [9.62, 8.88, 9.38], [1.11, 9.93, 9.96], [4.02, 9.29, 7.26], [5.03, 10.33, 2.97], [5.26, 6.28, 9.26], [7.73, 7.59, 7.9], [9.03, 4.83, 9.22], [10.04, 3.31, 7.34], [8.25, 6.52, 2.85], [2.3, 7.23, 9.54], [9.31, 4.52, 1.79], [2.52, 6.67, 5.23], [2.33, 5.86, 2.8], [8.32, 10.12, 7.38], [5.12, 1.07, 7.0], [6.37, 10.66, 0.86], [7.07, 9.67, 9.53], [1.71, 2.93, 8.2], [10.43, 0.97, 8.56], [8.63, 2.35, 10.07]], "Si": [[10.5, 9.55, 10.71], [0.83, 3.06, 6.81], [5.84, 9.46, 10.65], [7.78, 5.25, 1.91], [0.18, 0.4, 5.39], [4.63, 10.46, 6.35], [1.52, 5.94, 9.98], [5.35, 9.17, 4.03], [7.71, 6.34, 6.8], [10.08, 1.57, 10.02], [5.17, 5.13, 7.99], [2.68, 5.13, 5.91], [2.04, 2.91, 9.8], [8.21, 9.0, 8.51], [1.71, 6.99, 3.81], [10.44, 5.37, 5.25], [7.61, 7.4, 4.12], [3.88, 4.59, 0.61], [6.01, 2.1, 7.81], [9.28, 0.78, 3.54], [10.01, 4.93, 7.98], [2.56, 4.25, 3.16], [0.76, 1.89, 1.75], [5.47, 3.36, 1.98], [10.19, 3.58, 2.98], [4.79, 2.49, 9.88], [6.34, 0.36, 2.47], [0.83, 9.79, 2.52], [5.87, 6.45, 0.04]]}}, "density": {"method": "The volume that VASP's r²SCAN+rVV10 gave after the learned potential's quench.", "known_error": "It was 4% from the measured density (root mean square) in 45 oxide glasses and dense films.", "g_per_cm3": 2.73}, "thermal_conductivity": {"method": "Calculated by the harmonic theory of Allen and Feldman, in r²SCAN+rVV10 without spin, by our plane-wave PAW DFT code. That relaxed the cell's atoms again at its volume, to 0.003 eV/Å, and found its force constants by perturbation theory, at 500 eV and Γ. They were interpolated to 4×4×4 wavevectors, with the long-ranged forces of the Born charges. A mode's diffusivity sums its couplings to the others by the heat flux, and we gave that sum's delta function a Gaussian's standard deviation of 1.5 meV, which is four spacings of the lower half of the modes. The modes have Bose–Einstein statistics, and the structure is frozen at every temperature. Anharmonicity, the long free paths of sound waves, any electrons' heat and a film's interfaces are left out.", "known_error": "It usually reads low, and it failed its check on films. For about 55 bulk oxide glasses at room temperature, it gave a median 0.8 of the measured value, and 0.65 to 1.1 for eight in ten. About a quarter of those were measured as diffusivities, which we multiplied by our own heat capacities. For 19 oxide and nitride films the median was 0.8 too, but that range was 0.5 to 1.6, and it predicted the changes between one laboratory's films no better than assuming none. In–Zn and In–Ga–Zn oxides read 0.45 to 0.75, and no oxide of Hf or Zr could be checked. Other temperatures are nearly unchecked, and the cold values can be much lower still, as Si₃N₄'s was at 100 K.", "at_300_k_w_per_m_k": 1.14, "along_x_y_and_z_at_300_k_w_per_m_k": [1.11, 1.18, 1.14], "by_temperature_w_per_m_k": {"100 K": 0.483, "150 K": 0.735, "200 K": 0.916, "250 K": 1.05, "300 K": 1.14, "400 K": 1.27, "500 K": 1.34, "600 K": 1.39}}, "dielectric_response": {"method": "Perturbation theory in r²SCAN+rVV10 by our DFT code, on a shifted 2×2×2 mesh, with the ions' part from the harmonic modes at Γ. One soft mode can dominate that part in a cell.", "known_error": "These weren't themselves checked against measurements. In 356 oxide cells both constants were a median 2% above those of a method in VASP, whose static constant erred by about 25% against measured oxides. That one was 1.6 to 1.8 times too high for five of nine films with much La or Zr, and only 0.4 to 0.6 of the four highest measured constants, those of Nb₂O₅, SrTa₂O₆, LaLuO₃ and a bismuth borate.", "electronic_dielectric_constant": 3.03, "static_dielectric_constant": 7.4, "mean_born_charges_e": {"Mg": 2.03, "N": -2.19, "O": -1.85, "Si": 3.12}}, "run_times": ["r²SCAN+rVV10 relaxation, perturbation theory with a field and Allen–Feldman sums in our DFT code (103 atoms): 404 s on 16 vCPUs (AMD EPYC)."]}